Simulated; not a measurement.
{"formula": "AgNiF6", "space_group": "P2_1/c", "property": "band gap", "method": {"name": "HSE06, without phonons or spin–orbit coupling", "program": "dft", "known_error": "In our tests on 44 magnetic insulators of 3d metals, HSE06 missed the measured gap, mostly an edge of absorption, by 0.7 eV on average, and was usually too wide."}, "notes": ["HSE06 can hold up moments and open a false gap in a compound that is really a metal, as many with one d electron or a mixed valence are.", "Coordinates of k are in the reciprocal axes of the conventional cell.", "The remaining notes are on the crystal's structure and ground state.", "r²SCAN+U can choose the wrong magnetic order, or give one to a crystal that really has none."], "caution": "The crystal's structure or ground state is in some doubt; see the notes after the results.", "values": {"band_gap_eV": 1.8, "gap_type": "indirect", "valence_top_at": "zone-boundary point k = (0.5, 0.5, −1)", "conduction_bottom_at": "zone-boundary point k = (0, 0, 0.5)", "least_direct_gap_eV": 1.89, "least_direct_gap_at": "zone-boundary point k = (0, 0, 0.5)", "sizes_of_the_largest_moments_within_atomic_spheres_μB": {"Ag": 1.0, "Ni": 0.87, "F": 0.12}}, "structure": {"cell": {"a": 4.963, "b": 5.297, "c": 9.157, "beta": 124.58}, "sites": [["Ag", "2a", 0, 0, 0], ["Ni", "2d", 0.5, 0, 0.5], ["F", "4e", 0.1233, 0.1669, 0.433], ["F", "4e", 0.2788, 0.7, 0.436], ["F", "4e", 0.3862, 0.0362, 0.2601]], "relaxed_in": "r²SCAN+U (U = 2.4 eV on Ni)", "starting_structure": "a calculated one from the Alexandria database"}, "ground_state": {"method": "r²SCAN+U", "program": "dft", "energy_above_hull_meV_per_atom": 34, "band_gap_eV": 0.47, "magnetic_order": "antiferromagnetic"}, "notes_on_the_results": {"notes": ["The remaining notes are on the crystal's structure and ground state.", "Another structure of this formula, one built by analogy with a form of AgPdF₆, in space group P-1, lies 8 meV per atom below the crystal.", "Against the structure on which the magnetic orders were first compared, the lowest one's relaxation strains the crystal by up to 2.4% and shifts atoms by up to 0.08 Å."]}, "run_times": {"this_property": ["HSE06 single point with band energies (16 atoms, 36 k-points, bands at 7 k-points, spin-polarised): 75 s on 16 vCPUs (AMD EPYC)."]}}